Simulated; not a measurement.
{"formula": "C10H10MnN4O10", "space_group": "P2_1/c", "property": "band gap", "method": {"name": "HSE06, without phonons or spin–orbit coupling", "program": "dft", "known_error": "In our tests on eight chalcogenides of divalent manganese, HSE06 missed the measured gap by 0.3 eV on average, and was about 1 eV too narrow in the one oxide."}, "notes": ["The least direct gap is taken within one spin.", "HSE06's band edges were sought on its k-mesh, at points where the ground state's bands lie at or near their edges, and where its own levels pointed to a narrower gap. So a place that symmetry doesn't fix is usually taken from those bands, and is only rough.", "Excitations within a partly filled d shell can absorb light far below this gap.", "Coordinates of k are in the reciprocal axes of the conventional cell.", "The remaining notes are on the crystal's structure and ground state.", "r²SCAN+rVV10 can choose the wrong magnetic order, or give one to a crystal that really has none."], "caution": "The crystal's structure or ground state is in some doubt; see the notes after the results.", "values": {"band_gap_eV": 3.38, "gap_type": "between opposite spins", "valence_top_at": "zone-boundary point k = (0.5, 0.5, −0.5)", "conduction_bottom_at": "Γ", "least_direct_gap_eV": 3.41, "least_direct_gap_at": "near k = (0.05, 0, 0.17)"}, "structure": {"cell": {"a": 4.879, "b": 22.874, "c": 6.34, "beta": 111.04}, "sites": [["Mn", "2a", 0, 0, 0], ["C", "4e", 0.1153, 0.1715, 0.2709], ["C", "4e", 0.163, 0.1127, 0.2446], ["C", "4e", 0.2794, 0.6322, 0.4768], ["C", "4e", 0.3006, 0.2194, 0.3971], ["C", "4e", 0.4284, 0.0764, 0.3417], ["O", "4e", 0.1519, 0.0432, 0.7524], ["O", "4e", 0.2145, 0.2302, 0.8772], ["O", "4e", 0.3452, 0.5986, 0.0125], ["O", "4e", 0.4126, 0.0247, 0.2689], ["O", "4e", 0.43, 0.7054, 0.9679], ["N", "4e", 0.0859, 0.5891, 0.4106], ["N", "4e", 0.165, 0.6821, 0.3704], ["H", "4e", -0.014, 0.0593, 0.627], ["H", "4e", 0.2603, 0.7226, 0.3969], ["H", "4e", 0.2795, 0.0191, 0.6985], ["H", "4e", 0.384, 0.6614, 0.977], ["H", "4e", 0.5009, 0.6284, 0.5969]], "relaxed_in": "r²SCAN+rVV10", "starting_structure": "a measured one from the Crystallography Open Database"}, "ground_state": {"method": "r²SCAN+rVV10", "program": "dft", "energy_above_hull_meV_per_atom": 120, "band_gap_eV": 1.68, "magnetic_order": "ferromagnetic", "kind_of_order_is_decided_in_this_method": false}, "notes_on_the_results": {"notes": ["The valence top is in the majority spin, and the conduction bottom in the other.", "The remaining notes are on the crystal's structure and ground state.", "Its volume ends 7% smaller than in the measured structure from which it began. The calculation leaves out thermal and zero-point expansion.", "The magnetic order is undecided, since the lowest states are too close to rank with confidence."]}, "run_times": {"this_property": ["HSE06 single point with band energies (70 atoms, 20 k-points, bands at 7 k-points, spin-polarised): 91 s on 32 vCPUs (Intel Xeon)."]}}